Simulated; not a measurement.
{"formula": "Rh2SeSCl2", "space_group": "Cm", "property": "spin–orbit splittings at the band edges", "method": {"name": "r²SCAN with spin–orbit coupling", "program": "dft", "known_error": "In our tests on 11 semiconductors with no atom heavier than tellurium, r²SCAN's split-off energies were typically 5% under the measured ones (in Carrier and Wei, arXiv:cond-mat/0403409), while its gaps are usually too narrow, and its spin splittings have had only one test against measurement (Sakano et al., arXiv:1205.3005)."}, "notes": ["The bands, and so the gap, were made self-consistent with spin–orbit coupling, with no atom moved.", "Coordinates of k are in the reciprocal axes of the conventional cell."], "caution": "Some of these results are doubtful; see the notes after them.", "values": {"r²SCAN_gap_without_the_coupling_eV": 1.03, "r²SCAN_gap_with_the_coupling_eV": 1.02, "valence_top_at": "near k = (1.08, 0, −0.37)", "conduction_bottom_at": "near k = (0.98, 0, −0.49)", "valence_spin_splitting_meV": 15, "conduction_spin_splitting_meV": 1, "conduction_spin_splitting_coefficient_α_eV_Å": 0.12}, "structure": {"cell": {"a": 12.501, "b": 3.431, "c": 6.315, "beta": 117.33}, "sites": [["Rh", "2a", 0, 0, 0], ["Rh", "2a", 0.4956, 0, 0.4783], ["Se", "2a", 0.616, 0, 0.2712], ["S", "2a", 0.8963, 0, 0.2208], ["Cl", "2a", 0.1196, 0, 0.7797], ["Cl", "2a", 0.3714, 0, 0.6968]], "relaxed_in": "r²SCAN+rVV10", "starting_structure": "a calculated one from the Open Quantum Materials Database"}, "ground_state": {"method": "r²SCAN+rVV10", "program": "dft", "energy_above_hull_meV_per_atom": 21, "magnetic_order": "none"}, "notes_on_the_results": {"notes": ["r²SCAN's gap with the coupling, 1.02 eV, is well under HSE06's with spin–orbit coupling, 1.98, which can make the spin splittings many times too large.", "Without the coupling, neither edge is a threefold level that lies clear of the other bands, so no split-off energy is given.", "Spins at the valence edge: the band's two branches lie 15 meV apart. The edge lies 0.167 Å⁻¹ from the zone-boundary point k = (1, 0, −0.5), where time reversal makes them meet, and 17 meV higher than the band there. That is more than the splitting, so the edge has been moved by something else, and no linear coefficient describes it. Close to that point the band's branches part by 2αk, with α of 0.11 eV Å along [0 1 0], 0.07 roughly along [0 0 1], and next to nothing at right angles to both, which doesn't count as the edge's.", "Spins at the conduction edge: the band's two branches lie 1.2 meV apart. The edge lies 0.010 Å⁻¹ from the zone-boundary point k = (1, 0, −0.5), where time reversal makes them meet, and under 1 meV lower than the band there. Near that point they part by 2αk, with a linear coefficient α of 0.12 eV Å along [0 0 1], under 0.05 along [0 1 0], and next to nothing at right angles to both. The edge's offset is partly in a direction with less splitting, and parts the levels only as 0.005 Å⁻¹ would at the largest α. The spins mix Rashba's pattern with Dresselhaus's. Their component along any one axis makes up at most 87% of their squared length, with each direction of k weighted by its splitting squared. Rashba's pattern makes up 71% of the spins' squared length, with the same weights.", "The remaining notes are on the crystal's structure and ground state.", "In our tests on compounds of Rh, Ir, Pd, Pt or Au with oxygen or a halogen, so narrow a gap in r²SCAN+rVV10 was typically 45 to 65% narrower than HSE06's, which may itself be too wide."]}, "run_times": {"this_property": ["r²SCAN single point, 2 runs (6 atoms): 8 s (80 k-points) and 18 s (324 k-points) on 4 vCPUs (Intel Xeon).", "r²SCAN single point with band energies, 4 runs (6 atoms, 80 k-points): from 9 s (bands at 11 k-points) to 22 s (bands at 159 k-points) on 4 vCPUs (Intel Xeon), summing to 52 s.", "r²SCAN+SOC single point with band energies (6 atoms, 80 k-points, with a search for the band edges over many further k-points): 17 s on 16 vCPUs (AMD EPYC).", "Together these used 9.7 vCPU-minutes."]}}